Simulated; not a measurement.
{"formula": "BaAl2Te4", "space_group": "I4/m", "property": "electric field gradients and quadrupole couplings", "method": {"name": "r²SCAN+rVV10", "program": "dft", "known_error": "In our tests on 74 crystals, 83 quadrupole couplings of various elements lay typically 10% from the measured ones, and within 25% four times in five, though small ones can be far off."}, "notes": ["The gradients are for atoms at rest. Vzz is the tensor's principal value of largest size. A coupling is the size of eQVzz/h, for the isotope's tabulated quadrupole moment Q (Stone, IAEA, INDC(NDS)-0833, 2021).", "Spin–orbit coupling is left out, which can move the gradients at and beside Te. In our tests it moved some heavy elements' by next to nothing, and Bi's in Bi₂Se₃ by over half.", "The remaining notes are on the crystal's structure and ground state.", "The crystal lies 70 meV per atom above another structure of this formula, a measured one (COD 1536649) in space group P4/nbm.", "The gap in r²SCAN+rVV10 is typically 20 to 30% too narrow, by our tests.", "With spin–orbit coupling a gap in r²SCAN+rVV10 is usually too narrow, so it needn't be nearer the real one than the gap without."], "values": {"sites": {"Ba": {"Vzz_1e21_V_per_m2": 14.0, "asymmetry": 0.0, "isotope": "137Ba", "quadrupole_coupling_size_MHz": 79.6, "highest_NQR_line_MHz": 39.8}, "Al": {"Vzz_1e21_V_per_m2": 0.017, "asymmetry": 0.0, "Vzz_axis": "along c", "isotope": "27Al", "quadrupole_coupling_size_MHz": 0.059, "highest_NQR_line_MHz": 0.018}, "Te": {"Vzz_1e21_V_per_m2": -23.5, "asymmetry": 0.06}}}, "structure": {"cell": {"a": 8.665, "c": 6.443}, "sites": [["Ba", "2a", 0, 0, 0], ["Al", "4d", 0, 0.5, 0.25], ["Te", "8h", 0.1951, 0.3609, 0]], "relaxed_in": "r²SCAN+rVV10", "starting_structure": "a calculated one from the Alexandria database"}, "ground_state": {"method": "r²SCAN+rVV10", "program": "dft", "energy_above_hull_meV_per_atom": 70, "magnetic_order": "none"}, "notes_on_the_results": {"notes": ["By Löwdin's projections, Al's p orbital along the axis of Vzz holds 0.58 electrons, and the two across it 0.63 each on average. These counts move charge from anions to cations, so they compare only between sites with like neighbours, and to about 0.03 electron. In our tests an imbalance of under 0.2 electron followed the gradient poorly."]}, "run_times": {"this_property": ["r²SCAN+rVV10 single point with electric field gradients (7 atoms, 192 k-points): 19 s on 4 vCPUs (Intel Xeon).", "r²SCAN+rVV10 single point (7 atoms, 192 k-points): 24 s on 4 vCPUs (Intel Xeon).", "Together these used 2.9 vCPU-minutes."]}}